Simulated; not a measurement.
{"property": "core-level binding energies and their shifts (XPS)", "surface": "hydroxylated α-Al₂O₃(0001), with 15.3 bridging OH per nm²", "species": "Al2Me6 (trimethylaluminium dimer), adsorbed whole. 1 of its Al is bonded to 1 O of the surface. Within the adsorbate 1 Al–C bond opened.", "structure_from": "r²SCAN+rVV10 in our DFT code relaxed it, after a search with a learned potential. It's the lowest structure found in which the adsorbate stays whole, and its reactions, which may lead lower, weren't searched for. In that functional it lies at -1.37 eV from the clean slab and the free adsorbate.", "series": ["Core levels after adsorption of Al2Me6 on the metals, nitrides and oxides that meet in selective deposition, changing the surface"], "slab": "The slab was cut from the bulk crystal, with 4 Al–O₃–Al layers, of which the lowest is held. Each outer Al was replaced by three H. Its back is bare and relaxed. Here its cell has 51 Al, 84 O, 39 H and 6 C in all, on 1.37 nm², which makes 0.73 of the added species per nm².", "definition": "A binding energy is the energy that takes one electron out of that atom's core shell, with the other electrons relaxed and the nuclei held, as in the main line of an X-ray photoelectron spectrum (XPS). It counts from the clean face's vacuum level, with the substrate's own lines held where they are on the clean face, as spectra are aligned in practice. A measured spectrum counts from the sample's Fermi level, and so lies several eV lower, so it's the distances between the lines here, the substrate's included, that compare with one. A shift is this line less the other, so that a positive one is a higher binding energy. Its initial-state part is the change in the depth of the shell's Kohn–Sham level without a hole, and its final-state part is the rest, which is negative where the hole is better screened. Satellites, multiplets and vibrations are left out.", "method": "Plane-wave PAW DFT in VASP 6.6.1, in r²SCAN, HSE06 and PBEsol, all on that one structure, with a cutoff of 450 eV, real-space projectors, Gaussian smearing of 0.05 eV, the Γ point, and the Coulomb kernel cut off across the vacuum. The PAW files are Al_GW, O, H and C. Each energy is the difference of two self-consistent total energies, with and without the hole (ΔSCF). The hole is spherical and has no spin, and the rest of the core is frozen. The runs have no spin. The electron leaves the slab. Our own classical correction turns the thin slab, with a hole in every cell, into a thick solid with one hole. It treats the hole as a charge in a layered dielectric (after Komsa and Pasquarello, Phys. Rev. Lett. 110, 095505, 2013), whose permittivity is the slab's own answer to a field in r²SCAN. With a hole the bands' fillings are held, with few or no empty bands, so VASP's warnings of too few bands and of their order are expected. The energy is minimised until a step gains under 3 meV, or for at most 16 steps (twice, if those still gain over 30), in PBEsol from the ground state's orbitals, and then in each other functional from the last one's. That aims at the state which grows out of the ground state, though where the hole pulls an empty level down, electrons can drift into it. Charges are Bader's, from critic2, and count the hole's own. They're only a rough guide to a shift, since a hole makes its atom's basin swell, and the border between two atoms of one element moves easily. So a species' gain of Bader electrons overstates what the hole draws from the slab, most of all where its atom is bonded to the surface. A bond here is a distance within about 0.4 Å of the sum of two covalent radii.", "scale": "The calculation gives only differences, so each functional is made to match one measured line of each element, which no shift depends on: Al 2p3/2 at 72.7 eV from the Fermi level in aluminium (as given by Preobrajenski et al., 2021), with HSE06 made to match r²SCAN on AlCl3 gas instead; C 1s at 290.84 eV in CH4 gas (as given by Wang and Chong, 2025); O 1s at 539.9 eV in H2O gas (as given by Ozaki et al., 2016). ", "known_errors": "Our lab check was on OH, water and small molecules on oxides, half of them on TiO₂. r²SCAN missed 14 measured shifts between two lines of one element in one sample by 0.30 eV on average, or 11% of their mean size (HSE06 by 0.31 eV and PBEsol by 0.29 eV), and by 1.1 at most, and had the right sign in 14 of the 14 of 0.2 eV or more. It missed 4 distances between lines of unlike elements by 0.34 eV on average, or 0.16% (HSE06 by 0.26 eV and PBEsol by 0.53 eV), and by 0.5 at most. That met our own marks. It had no case like this one, with such a species on this sort of substrate, so these values' errors may be larger. The scale of Al is set in a metallic crystal, and carries over to other materials less well. On such scales r²SCAN's binding energies of gases were off from measurements by -0.1 to +0.1 eV for Sn, -1.2 to -0.3 eV for Ti, -1.1 to -0.3 eV for Cr, +0.3 to +0.4 eV for Fe and +0.2 to +0.9 eV for Co (at most 0.3%), and no other element was tested. A distance between such a line and another element's has that error too, and shifts between like compounds should be surer. On the molecules by which we chose the PAW files, r²SCAN's shifts differed on average from those of all-electron PySCF, whose whole core relaxes, by 0.15 eV for Al (6%; 6 molecules; 0.09 eV in the final-state part alone), 0.05 eV for C (1%; 10 molecules; 0.03 eV in the final-state part alone) and 0.03 eV for O (2%; 8 molecules; 0.05 eV in the final-state part alone). In tests on a few insulators and semiconductors, a line moved by 0.03 eV on average and 0.16 at most with the holes twice as far apart, at the same coverage (21 holes, in PBEsol); by 0.03 eV on average and 0.10 at most with a thicker slab (9 holes, in PBEsol); by 0.01 eV on average and 0.08 at most with a finer k-mesh (15 holes, in PBEsol); by 0.03 eV on average and 0.13 at most with a cutoff of 600 eV and exact projectors (9 holes, in r²SCAN). Between our thin slabs of one compound, the distance of the substrate's own lines from each other varies by up to about 0.4 eV (0.7 in SrTiO₃). No shift of a surface species from a free molecule was checked against measurements, and such a one also has the error of the face's vacuum level. The lines are for this coverage, and include the field of the species in the other cells. In three PBEsol tests outside metals, a quarter of the coverage moved a line by 0.14 to 0.37 eV, or 14 to 27% of the species' change to the vacuum level. A line also depends on its structure: bonds 0.02 Å shorter moved one molecule's Hf 4f by 0.22 eV.", "doubts_on_the_structure": ["It counts as whole, but has 1 Al–C bond stretched by over 18%, and so has gone part of the way to a reaction."], "substrate": {"about": "Its own lines are of a hole on one atom near the clean slab's middle, which is only 4 Å under its outermost atoms, moved by their initial-state shifts to the mean of that element's atoms there.", "binding_energy_eV": {"Al 2p3/2": {"r²SCAN": 77.52, "HSE06": 77.42, "PBEsol": 77.28}, "O 1s": {"r²SCAN": 534.24, "HSE06": 534.16, "PBEsol": 534.34}}, "standard_deviation_of_those_atoms'_levels_in_r²SCAN_eV": {"Al": 0.13, "O": 0.04}, "electronic_permittivity_in_the_slab's_middle_in_r²SCAN": 3.1, "change_of_the_vacuum_level_from_the_clean_face's_in_r²SCAN_eV": 1.09}, "lines": [{"line": "Al 2p3/2", "atom": "Al1", "which_is": "Al in Al2Me6, bonded to 3 C, and to O of the surface", "atoms_like_it_with_itself": 1, "bond_lengths_ang": {"C": [1.98, 2.0, 2.03], "surface O": [1.9]}, "height_over_the_clean_face's_outermost_heavy_atom_ang": 2.1, "binding_energy_eV": {"r²SCAN": 77.2, "HSE06": 77.11, "PBEsol": 77.1}, "shifts": [{"from": "the substrate's own line", "eV": {"r²SCAN": -0.32, "HSE06": -0.31, "PBEsol": -0.18}, "initial-state_part_in_r²SCAN_eV": -0.3, "final-state_part_in_r²SCAN_eV": -0.02}, {"from": "free Al2Me6's Al bonded to 4 C", "eV": {"r²SCAN": -1.77, "HSE06": -1.8, "PBEsol": -1.75}, "initial-state_part_in_r²SCAN_eV": -0.98, "final-state_part_in_r²SCAN_eV": -0.79}], "in_r²SCAN": {"bader_charge_without_and_with_the_hole_e": [2.33, 2.42], "species'_gain_of_bader_electrons_with_the_hole": 0.16, "correction_for_the_hole's_images_already_included_eV": 2.55}}, {"line": "C 1s", "atom": "C2", "which_is": "C in Al2Me6, bonded to 3 H and Al", "atoms_like_it_with_itself": 2, "bond_lengths_ang": {"H": [1.1, 1.1, 1.1], "Al": [1.98]}, "height_over_the_clean_face's_outermost_heavy_atom_ang": 2.8, "binding_energy_eV": {"r²SCAN": 287.66, "HSE06": 287.66, "PBEsol": 287.75}, "shifts": [{"from": "free Al2Me6's C bonded to 3 H and Al", "eV": {"r²SCAN": -1.56, "HSE06": -1.59, "PBEsol": -1.55}, "initial-state_part_in_r²SCAN_eV": -0.72, "final-state_part_in_r²SCAN_eV": -0.84}], "in_r²SCAN": {"bader_charge_without_and_with_the_hole_e": [-0.69, -1.35], "species'_gain_of_bader_electrons_with_the_hole": 0.08, "range_of_the_like_atoms'_initial-state_shifts_from_this_one_eV": [0.0, 0.22], "correction_for_the_hole's_images_already_included_eV": 2.59}}, {"line": "C 1s", "atom": "C3", "which_is": "C in Al2Me6, bonded to 3 H and Al", "atoms_like_it_with_itself": 1, "bond_lengths_ang": {"H": [1.09, 1.09, 1.1], "Al": [2.03]}, "height_over_the_clean_face's_outermost_heavy_atom_ang": 2.8, "binding_energy_eV": {"r²SCAN": 288.0, "HSE06": 287.99, "PBEsol": 288.04}, "shifts": [{"from": "free Al2Me6's C bonded to 3 H and Al", "eV": {"r²SCAN": -1.24, "HSE06": -1.29, "PBEsol": -1.28}, "initial-state_part_in_r²SCAN_eV": -0.16, "final-state_part_in_r²SCAN_eV": -1.08}], "in_r²SCAN": {"bader_charge_without_and_with_the_hole_e": [-0.78, -1.45], "species'_gain_of_bader_electrons_with_the_hole": 0.08, "correction_for_the_hole's_images_already_included_eV": 2.62}}, {"line": "Al 2p3/2", "atom": "Al4", "which_is": "Al in Al2Me6 (which has no bond to the surface), bonded to 3 C", "atoms_like_it_with_itself": 1, "bond_lengths_ang": {"C": [1.96, 1.98, 1.99]}, "height_over_the_clean_face's_outermost_heavy_atom_ang": 3.9, "binding_energy_eV": {"r²SCAN": 76.84, "HSE06": 76.79, "PBEsol": 76.78}, "shifts": [{"from": "the substrate's own line", "eV": {"r²SCAN": -0.68, "HSE06": -0.63, "PBEsol": -0.5}, "initial-state_part_in_r²SCAN_eV": -0.72, "final-state_part_in_r²SCAN_eV": 0.04}, {"from": "free Al2Me6's Al bonded to 4 C", "eV": {"r²SCAN": -2.13, "HSE06": -2.12, "PBEsol": -2.07}, "initial-state_part_in_r²SCAN_eV": -1.41, "final-state_part_in_r²SCAN_eV": -0.72}], "in_r²SCAN": {"bader_charge_without_and_with_the_hole_e": [2.28, 2.25], "species'_gain_of_bader_electrons_with_the_hole": 0.07, "correction_for_the_hole's_images_already_included_eV": 2.73}}, {"line": "C 1s", "atom": "C5", "which_is": "C in Al2Me6 (which has no bond to the surface), bonded to 3 H and Al", "atoms_like_it_with_itself": 3, "bond_lengths_ang": {"H": [1.09, 1.1, 1.1], "Al": [1.98]}, "height_over_the_clean_face's_outermost_heavy_atom_ang": 3.1, "binding_energy_eV": {"r²SCAN": 287.41, "HSE06": 287.42, "PBEsol": 287.5}, "shifts": [{"from": "free Al2Me6's C bonded to 3 H and Al", "eV": {"r²SCAN": -1.81, "HSE06": -1.83, "PBEsol": -1.8}, "initial-state_part_in_r²SCAN_eV": -0.93, "final-state_part_in_r²SCAN_eV": -0.88}], "in_r²SCAN": {"bader_charge_without_and_with_the_hole_e": [-0.68, -1.34], "species'_gain_of_bader_electrons_with_the_hole": 0.07, "range_of_the_like_atoms'_initial-state_shifts_from_this_one_eV": [-0.32, 0.07], "correction_for_the_hole's_images_already_included_eV": 2.65}}, {"line": "O 1s", "atom": "O6", "which_is": "surface O bonded to H and 2 Al, and to Al of the species", "atoms_like_it_with_itself": 1, "bond_lengths_ang": {"H": [0.99], "Al": [1.91, 2.2], "species Al": [1.9]}, "hydrogen_bonds": ["donated to O, 2.01 Å from the H", "donated to O, 2.08 Å from the H"], "height_over_the_clean_face's_outermost_heavy_atom_ang": 0.2, "binding_energy_eV": {"r²SCAN": 536.5, "HSE06": 536.42, "PBEsol": 536.43}, "shifts": [{"from": "the substrate's own line", "eV": {"r²SCAN": 2.26, "HSE06": 2.26, "PBEsol": 2.09}, "initial-state_part_in_r²SCAN_eV": 1.84, "final-state_part_in_r²SCAN_eV": 0.42}], "in_r²SCAN": {"bader_charge_without_and_with_the_hole_e": [-1.57, -0.97], "correction_for_the_hole's_images_already_included_eV": 2.36}}], "agreement_of_the_functionals": {"shifts_whose_sign_they_agree_on": 8, "shifts_whose_sign_they_disagree_on": 0, "their_mean_span": "0.09 eV, or 6% of the shifts' mean size"}, "clean_face's_top_atoms'_binding_energies_in_r²SCAN_eV": ["O bonded to H and 2 Al, 0.0 Å deep: 535.89", "Al bonded to 6 O, 0.9 Å deep: 77.47", "Al bonded to 6 O, 1.2 Å deep: 77.80", "O bonded to 4 Al, 2.2 Å deep: 534.48"], "structure": {"about": "In Å, with z along the outward normal. The atoms with lines are numbered, and the rest of the species and the slab's nearest atoms follow.", "cell_ang": [[12.576, 0.0, 0.0], [-6.288, 10.891, 0.0], [0.0, 0.0, 24.0]], "atoms": ["Al1 0.00 0.00 0.00", "C2 -0.11 -1.84 0.73", "C3 1.67 0.89 0.72", "Al4 3.20 2.43 1.82", "C5 4.93 1.94 1.01", "O6 0.17 0.07 -1.89", "H 5.03 0.87 0.75", "H 5.05 2.54 0.10", "H 5.77 2.17 1.67", "C 2.50 4.17 1.16", "H 2.49 4.94 1.94", "H 1.48 4.13 0.76", "H 3.17 4.53 0.36", "C 2.88 1.95 3.70", "H 1.86 2.17 4.03", "H 3.07 0.89 3.90", "H 3.55 2.51 4.36", "C -1.52 1.12 0.68", "H -1.47 0.86 1.75", "H -2.57 0.96 0.41", "H -1.35 2.20 0.66", "H 0.64 -2.56 0.41", "H 0.02 -1.74 1.81", "H -1.10 -2.30 0.60", "H 2.03 1.62 -0.01", "H 2.43 0.15 0.97", "H 1.26 1.35 1.63", "H 0.92 0.69 -2.04", "H 2.27 5.01 -1.22", "H 5.74 1.38 -1.23", "H -2.43 0.04 -1.23", "Al 0.47 -1.46 -2.99", "H -1.43 1.92 -1.23", "H -0.40 -2.79 -1.24", "H 1.22 3.12 -1.23", "Al -1.38 0.65 -3.35", "H 3.29 0.28 -1.26", "H 6.82 3.38 -1.24", "H 2.22 -1.81 -1.23", "O 2.92 0.54 -2.11", "O 1.09 2.76 -2.11", "H 4.39 3.82 -2.04", "O -1.57 2.10 -2.16", "O 5.59 1.19 -2.16", "O 3.64 3.20 -2.09", "O -2.48 -0.32 -2.12", "O 2.01 -1.93 -2.15", "O -0.91 -0.95 -4.20", "O 1.58 -0.48 -4.20", "O -0.68 -2.55 -2.13", "H -1.43 -4.81 -1.21"]}, "run_times": ["the ground state of a slab in VASP, in PBEsol and then r²SCAN and then HSE06, with its answer to a field (180 atoms): 1,845 s on 16 vCPUs (AMD EPYC).", "a core hole of a slab in VASP, in PBEsol and then r²SCAN and then HSE06, 6 runs (180 atoms): 845 to 1,837 s each on 16 vCPUs (AMD EPYC, Intel Xeon)."]}